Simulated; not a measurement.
{"formula": "La2CP", "space_group": "P1", "property": "surface energy and work function", "of": {"face": "(1 0 0)", "terminations": ["P, with La at 0.56 Å and La at 0.90 Å beneath it as cut", "La, with La at 0.28 Å and CP at 0.45 Å beneath it as cut"]}, "method": {"name": "r²SCAN on a slab", "program": "dft", "known_error": "In our r²SCAN tests, work functions were 0.2 eV too low on average and up to 0.7 (37 faces of 16 crystals), and five elements' mean surface energies within 21% of measurement; compounds' are untested."}, "notes": ["The surface stress is rough: in our test on one face of a metal, it went from 0.8 to 1.9 N/m with the mesh and the thickness.", "The slab's two sides differ, so its energy and stress are their means, and any pair of numbers is in the order of the terminations.", "The slab is bare and stoichiometric. A learned potential (PET-OMat) chose its cut and starting positions, from which r²SCAN relaxed it, with its middle held. A reconstruction may have been missed, and no other thickness was tried."], "structure": {"cell": {"a": 8.904, "b": 8.953, "c": 9.119, "alpha": 90.45, "beta": 90.08, "gamma": 90.12}, "sites": [["La", "1a", 0, 0, 0], ["La", "1a", -0.0015, 0.8946, 0.5736], ["La", "1a", 0.1202, 0.2549, 0.3556], ["La", "1a", 0.1241, 0.6431, 0.2377], ["La", "1a", 0.2152, 0.2565, 0.7226], ["La", "1a", 0.2327, 0.632, 0.8227], ["La", "1a", 0.3609, 0.8892, 0.4821], ["La", "1a", 0.3678, 0.9911, 0.1188], ["La", "1a", 0.4609, 0.5245, 0.4767], ["La", "1a", 0.4922, 0.4099, 0.1062], ["La", "1a", 0.6023, 0.7616, 0.8584], ["La", "1a", 0.6406, 0.1417, 0.7161], ["La", "1a", 0.7242, 0.7685, 0.231], ["La", "1a", 0.7514, 0.1402, 0.3472], ["La", "1a", 0.8679, 0.3784, 0.968], ["La", "1a", 0.8832, 0.5085, 0.5957], ["C", "1a", 0.123, 0.9496, 0.2659], ["C", "1a", 0.1607, 0.6479, 0.5383], ["C", "1a", 0.1684, 0.4954, 0.5107], ["C", "1a", 0.4244, 0.6778, 0.238], ["C", "1a", 0.4448, 0.7043, 0.0919], ["C", "1a", 0.9214, 0.2383, 0.73], ["C", "1a", 0.9239, 0.1931, 0.5861], ["C", "1a", 0.9738, 0.9196, 0.2831], ["P", "1a", 0.1823, 0.3221, 0.0422], ["P", "1a", 0.2981, 0.953, 0.7958], ["P", "1a", 0.4391, 0.2007, 0.4164], ["P", "1a", 0.5392, 0.4453, 0.7849], ["P", "1a", 0.6782, 0.08, 0.0327], ["P", "1a", 0.6774, 0.8325, 0.5467], ["P", "1a", 0.8011, 0.4571, 0.2844], ["P", "1a", 0.9245, 0.6977, 0.9096]], "relaxed_in": "r²SCAN", "starting_structure": "a calculated one from the Materials Project", "slab": {"atoms": 64, "thickness_A": 17.8, "surface_cell": {"a": 8.95, "b": 9.12, "gamma": 90.5}}}, "values": {"mean_surface_energy_J_per_m2": 0.9, "work_function_eV": [3.01, 2.43], "mean_tensile_surface_stress_averaged_over_directions_N_per_m": 0.9, "outer_atoms_move_out_from_slab_middle_A": [{"P": -0.5}, {"La": -0.14}]}, "ground_state": {"method": "r²SCAN", "program": "dft", "energy_above_hull_meV_per_atom": 8, "magnetic_order": "none"}, "notes_on_the_results": {"notes": ["The cut breaks 17.1 La–P (2.90 to 3.56 Å), 13.5 La–La (3.50 to 4.01 Å) and 3.7 La–C (2.60 to 2.85 Å) bonds per nm², for the two new faces together.", "Another cut of this face gives 0.97 J/m², as the mean of its two sides."]}, "run_times": {"this_property": ["The learned potential PET-OMat, first guess at the structure, which DFT may not use (32 atoms): 11 s on 4 vCPUs (Intel Xeon).", "The learned potential PET-OMat, screening and relaxations of candidate slabs, 4 runs: from 60 s (at most 112 atoms, 1 face) to 6.2 min (at most 200 atoms, 3 faces) on 16 vCPUs, summing to 14 min.", "r²SCAN relaxation in a fixed cell, 6 runs (64 atoms, cell with vacuum): from 7.0 min (20 k-points, 9 steps) to 12 min (25 k-points, 9 steps) on 16 vCPUs (Intel Xeon), summing to 59 min.", "r²SCAN single point, 9 runs: from 6.1 min (32 atoms, 336 k-points) to 12 min (64 atoms, 49 k-points, cell with vacuum) on 16 vCPUs (Intel Xeon), summing to 71 min.", "Together these used 38 vCPU-hours.", "These runs were for 6 cuts of its faces together."]}}